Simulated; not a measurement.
{"formula": "AuGaTe2", "space_group": "Pna2_1", "property": "Mössbauer parameters", "of": {"nucleus": "197Au"}, "method": {"name": "r²SCAN+rVV10", "program": "dft", "known_error": "Those of linear gold(I) were 11 to 38% too small, and those of square-planar gold(III) up to 1.9 mm/s off, most of all where the measured one is near zero."}, "notes": ["Spin–orbit coupling is left out, which can move the gradients at and beside Au and Te. In our tests it moved some heavy elements' by next to nothing, and Bi's in Bi₂Se₃ by over half."], "caution": "The crystal's structure or ground state is in some doubt; see the notes after the results.", "structure": {"cell": {"a": 7.514, "b": 8.726, "c": 7.2}, "sites": [["Au", "4a", 0.1008, 0.1315, 0], ["Ga", "4a", 0.0769, 0.6289, 0.0164], ["Te", "4a", 0.0694, 0.6214, 0.6482], ["Te", "4a", 0.088, 0.1216, 0.6277]], "relaxed_in": "r²SCAN+rVV10", "starting_structure": "a calculated one from the Alexandria database"}, "values": {"sites": {"Au": {"isomer_shift_mm_per_s": null, "quadrupole_splitting_mm_per_s": -0.8, "Vzz_1e21_V_per_m2": -7.13, "asymmetry": 0.63, "Vzz_axis": "at 18° to its shortest bond (to Te)"}}}, "ground_state": {"method": "r²SCAN+rVV10", "program": "dft", "energy_above_hull_meV_per_atom": 43, "magnetic_order": "none"}, "notes_on_the_results": {"notes": ["The parameters are for atoms at rest. Velocities are for the γ ray of 77.3 keV. The splitting has the sign of eQVzz, for the ground level's tabulated quadrupole moment Q of +547 mb (Stone, IAEA, INDC(NDS)-0833, 2021).", "At Au the isomer shift comes out as −0.67 mm/s.", "By Löwdin's projections in the DFT code, Au's d orbitals hold 9.80 electrons, and dxy + dx²−y² − (dxz + dyz)/2 − dz² is +0.01, with z along the axis of Vzz. These counts move charge from anions to cations, so they compare only between sites with like neighbours, and to about 0.03 electron. A positive imbalance makes Vzz more positive, but uneven p orbitals, which aren't counted, often outweigh it.", "The isomer shift is against a source in Pt, from the density at the nucleus by a straight line that is fitted to the measured shifts of 12 sites. It misses those by nearly a fifth of their range, so the shift isn't given as a value.", "The remaining notes are on the crystal's structure and ground state.", "Another structure of this formula, one built by analogy with a form of AuAlTe₂, in space group Ibam, lies 40 meV per atom below the crystal.", "The ground state's bands, in r²SCAN+rVV10, touch or overlap only slightly, and that functional can close a real gap."]}, "run_times": {"this_property": ["r²SCAN+rVV10 single point with electric field gradients (16 atoms, 420 k-points): 2.5 min on 4 vCPUs (Intel Xeon).", "r²SCAN+rVV10 single point with electric field gradients on a coarser k-mesh as a check (16 atoms, 200 k-points): 1.9 min on 4 vCPUs (Intel Xeon).", "r²SCAN+rVV10 single point (16 atoms, 200 k-points): 31 s on 16 vCPUs (AMD EPYC).", "Together these used 26 vCPU-minutes."]}}